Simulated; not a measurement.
{"formula": "K3Sb", "space_group": "P6_3/mmc", "property": "Bader charges", "method": {"name": "r²SCAN+rVV10, with Bader's analysis of the density", "program": "our DFT code", "known_error": "In our tests on over 100 crystals, our DFT code's and VASP's mean charges of an element differed by 0.01 e in the median, and by about 0.3 e at most, in perchlorates, where our DFT code's match a calculation with all the electrons."}, "notes": ["A Bader charge is not an oxidation state: in a salt it's usually smaller, and in an alloy it also counts how the atoms share the space.", "Our own script averages the atoms' charges, and gives any maximum of the density on a bond between two like atoms of a non-metal or metalloid to those atoms.", "The values leave out spin–orbit coupling.", "The remaining notes are on the crystal's structure and ground state.", "Without spin–orbit coupling, a narrow gap in r²SCAN+rVV10 of a compound of Sb, Te, Hg or Tl can be too wide as well as too narrow.", "With spin–orbit coupling a gap in r²SCAN+rVV10 is usually too narrow, so it needn't be nearer the real one than the gap without."], "values": {"mean_charges_e": {"K": 0.7, "Sb": -2.11}, "mean_basin_volumes_Å3": {"K": 27.8, "Sb": 82.8}}, "structure": {"cell": {"a": 6.029, "c": 10.675}, "sites": [["K", "2b", 0, 0, 0.25], ["K", "4f", "1/3", "2/3", 0.5832], ["Sb", "2c", "1/3", "2/3", 0.25]], "relaxed_in": "r²SCAN+rVV10", "starting_structure": "a measured one from the Crystallography Open Database"}, "ground_state": {"method": "r²SCAN+rVV10", "program": "our DFT code", "energy_above_hull_meV_per_atom": 0, "magnetic_order": "none"}, "run_times": {"this_property": ["Our DFT code, r²SCAN+rVV10 single point with Bader charges (8 atoms, 144 k-points): 14 s on 4 vCPUs (AMD EPYC)."]}}